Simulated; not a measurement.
{"series": "Dopants on 1.56% of the S sites of 2H-WS₂ (5.7×10²⁰ cm⁻³)", "what_changes": "the dopant", "about": "These values are gathered from the members' own records, and the series may have further members that aren't given here. A pair of members is compared in the methods that have both. The methods disagree on it if two put it in opposite orders, each by more than any stated margin, and it's otherwise too close to tell if one is within that margin. Signs are counted likewise. A percentage is null where the mean size is within the margin. Agreement between methods doesn't show that they're right.", "quantities": [{"quantity": "free electrons for each dopant, with holes negative", "methods_and_checks": ["Plane-wave PAW calculations in VASP 6.6.1 (our patched build) of ordered supercells with the undoped lattice, on r²SCAN's structures (with rVV10 in a layered host), with no spin–orbit coupling. Our own script unfolds their bands onto the host's."], "members": [{"member": "N", "note": "In r²SCAN, TASK and LAK it mixes so much with the band that its mass is rough.", "r²SCAN": -1.0, "TASK": -1.0, "LAK": -1.0}, {"member": "P", "HSE06": -1.0, "r²SCAN": -1.0, "TASK": -1.0, "LAK": -1.0}, {"member": "Cl", "note": "It lowers its site's symmetry to the point group m. Another site or form lies close, and the other methods might prefer it. In r²SCAN, TASK and LAK it has a moment. In r²SCAN, TASK and LAK other states lie between the host's edges, so the cell's own gap is narrower.", "r²SCAN": 0.0, "TASK": 0.0, "LAK": 0.0}, {"member": "As", "HSE06": -1.0, "r²SCAN": -1.0, "TASK": -1.0, "LAK": -1.0}, {"member": "Br", "note": "In TASK and LAK it has a moment. In TASK and LAK its carriers are neither clearly free nor clearly bound. In TASK and LAK a band edge isn't well defined.", "r²SCAN": 1.0}], "agreement": {"margin": 0.15, "all methods": {"on_each_member's_sign": {"agree": 3, "disagree": 0, "too_close_to_tell": 1}, "on_each_pair's_order": {"agree": 3, "disagree": 0, "too_close_to_tell": 3}}, "TASK against r²SCAN": {"on_each_member's_sign": {"agree": 3, "disagree": 0, "too_close_to_tell": 1}, "on_each_pair's_order": {"agree": 3, "disagree": 0, "too_close_to_tell": 3}, "mean_difference": 0.0, "mean_absolute_difference_as_percent_of_the_mean_size": 0.0, "mean_absolute_difference_in_changes_between_members_as_percent_of_their_mean_size": 0.0}, "LAK against r²SCAN": {"on_each_member's_sign": {"agree": 3, "disagree": 0, "too_close_to_tell": 1}, "on_each_pair's_order": {"agree": 3, "disagree": 0, "too_close_to_tell": 3}, "mean_difference": 0.0, "mean_absolute_difference_as_percent_of_the_mean_size": 0.0, "mean_absolute_difference_in_changes_between_members_as_percent_of_their_mean_size": 0.0}, "HSE06 against r²SCAN": {"on_each_member's_sign": {"agree": 2, "disagree": 0}, "on_each_pair's_order": {"agree": 0, "disagree": 0, "too_close_to_tell": 1}, "mean_difference": 0.0, "mean_absolute_difference_as_percent_of_the_mean_size": 0.0, "mean_absolute_difference_in_changes_between_members_as_percent_of_their_mean_size": null}}}, {"quantity": "the change in the gap between the host's band edges, at the undoped lattice, in eV", "methods_and_checks": ["Plane-wave PAW calculations in VASP 6.6.1 (our patched build) of ordered supercells with the undoped lattice, on r²SCAN's structures (with rVV10 in a layered host), with no spin–orbit coupling. Our own script unfolds their bands onto the host's. None of these functionals has the carriers' dynamical screening, which narrows a real doped crystal's gap, and only the hybrid has part of their exchange. The gap's narrowing by carriers missed our check: for Si in β-Ga₂O₃ and Zn in GaAs, HSE06 gave only about 12% of that inferred from measurements, and the meta-GGAs about 5%. For 11 isovalent dopants in tetrahedral hosts and In₂O₃, HSE06's change of gap, with the lattice free, always had the measured sign, and a median error of 0.02 eV, or 18% (15 to 34% in the meta-GGAs). It missed our check on the differences between one host's dopants. The array's shape matters. For 147 dopants in two shapes of cell, scaled to one concentration, r²SCAN's change of gap differed by a median of 0.012 eV (28% of it), and for one in ten by over 0.04 eV, or more than its own size. The edges are the host's own, at Γ and at 0.53 of the way from Γ to K, and each is the mean of any states that the dopant splits, at one k-point of the cell. Its own states, a split-off one or another valley may lie further into the gap."], "members": [{"member": "N", "note": "In r²SCAN, TASK and LAK it mixes so much with the band that its mass is rough.", "r²SCAN": -0.088, "TASK": -0.101, "LAK": -0.092}, {"member": "P", "HSE06": -0.106, "r²SCAN": -0.051, "TASK": -0.064, "LAK": -0.055}, {"member": "Cl", "note": "It lowers its site's symmetry to the point group m. Another site or form lies close, and the other methods might prefer it. In r²SCAN, TASK and LAK it has a moment. In r²SCAN, TASK and LAK other states lie between the host's edges, so the cell's own gap is narrower.", "r²SCAN": -0.02, "TASK": -0.031, "LAK": -0.018}, {"member": "As", "HSE06": -0.098, "r²SCAN": -0.042, "TASK": -0.054, "LAK": -0.046}, {"member": "Br", "note": "In TASK and LAK it has a moment. In TASK and LAK its carriers are neither clearly free nor clearly bound. In TASK and LAK a band edge isn't well defined.", "r²SCAN": -0.073}], "agreement": {"margin": 0.01, "all methods": {"on_each_member's_sign": {"agree": 4, "disagree": 0}, "on_each_pair's_order": {"agree": 5, "disagree": 0, "too_close_to_tell": 1}}, "TASK against r²SCAN": {"on_each_member's_sign": {"agree": 4, "disagree": 0}, "on_each_pair's_order": {"agree": 5, "disagree": 0, "too_close_to_tell": 1}, "mean_difference": -0.0123, "mean_absolute_difference_as_percent_of_the_mean_size": 24.4, "mean_absolute_difference_in_changes_between_members_as_percent_of_their_mean_size": 3.3}, "LAK against r²SCAN": {"on_each_member's_sign": {"agree": 4, "disagree": 0}, "on_each_pair's_order": {"agree": 5, "disagree": 0, "too_close_to_tell": 1}, "mean_difference": -0.0025, "mean_absolute_difference_as_percent_of_the_mean_size": 7.0, "mean_absolute_difference_in_changes_between_members_as_percent_of_their_mean_size": 8.5}, "HSE06 against r²SCAN": {"on_each_member's_sign": {"agree": 2, "disagree": 0}, "on_each_pair's_order": {"agree": 0, "disagree": 0, "too_close_to_tell": 1}, "mean_difference": -0.0555, "mean_absolute_difference_as_percent_of_the_mean_size": 119.4, "mean_absolute_difference_in_changes_between_members_as_percent_of_their_mean_size": null}}}, {"quantity": "the change in the gap once the lattice is free, in eV", "methods_and_checks": ["Plane-wave PAW calculations in VASP 6.6.1 (our patched build) of ordered supercells with the undoped lattice, on r²SCAN's structures (with rVV10 in a layered host), with no spin–orbit coupling. Our own script unfolds their bands onto the host's. None of these functionals has the carriers' dynamical screening, which narrows a real doped crystal's gap, and only the hybrid has part of their exchange. The gap's narrowing by carriers missed our check: for Si in β-Ga₂O₃ and Zn in GaAs, HSE06 gave only about 12% of that inferred from measurements, and the meta-GGAs about 5%. For 11 isovalent dopants in tetrahedral hosts and In₂O₃, HSE06's change of gap, with the lattice free, always had the measured sign, and a median error of 0.02 eV, or 18% (15 to 34% in the meta-GGAs). It missed our check on the differences between one host's dopants. The array's shape matters. For 147 dopants in two shapes of cell, scaled to one concentration, r²SCAN's change of gap differed by a median of 0.012 eV (28% of it), and for one in ten by over 0.04 eV, or more than its own size. The edges are the host's own, at Γ and at 0.53 of the way from Γ to K, and each is the mean of any states that the dopant splits, at one k-point of the cell. Its own states, a split-off one or another valley may lie further into the gap. To that is added the undoped host's change of gap, in r²SCAN+rVV10, under the strain that would free the doped cell."], "members": [{"member": "N", "note": "In r²SCAN, TASK and LAK it mixes so much with the band that its mass is rough.", "r²SCAN": -0.109, "TASK": -0.122, "LAK": -0.112}, {"member": "P", "HSE06": -0.143, "r²SCAN": -0.088, "TASK": -0.1, "LAK": -0.091}, {"member": "Cl", "note": "It lowers its site's symmetry to the point group m. Another site or form lies close, and the other methods might prefer it. In r²SCAN, TASK and LAK it has a moment. In r²SCAN, TASK and LAK other states lie between the host's edges, so the cell's own gap is narrower.", "r²SCAN": -0.015, "TASK": -0.026, "LAK": -0.013}, {"member": "As", "HSE06": -0.129, "r²SCAN": -0.073, "TASK": -0.085, "LAK": -0.078}, {"member": "Br", "note": "In TASK and LAK it has a moment. In TASK and LAK its carriers are neither clearly free nor clearly bound. In TASK and LAK a band edge isn't well defined.", "r²SCAN": -0.066}], "agreement": {"margin": 0.01, "all methods": {"on_each_member's_sign": {"agree": 4, "disagree": 0}, "on_each_pair's_order": {"agree": 6, "disagree": 0}}, "TASK against r²SCAN": {"on_each_member's_sign": {"agree": 4, "disagree": 0}, "on_each_pair's_order": {"agree": 6, "disagree": 0}, "mean_difference": -0.012, "mean_absolute_difference_as_percent_of_the_mean_size": 16.8, "mean_absolute_difference_in_changes_between_members_as_percent_of_their_mean_size": 2.0}, "LAK against r²SCAN": {"on_each_member's_sign": {"agree": 4, "disagree": 0}, "on_each_pair's_order": {"agree": 6, "disagree": 0}, "mean_difference": -0.00225, "mean_absolute_difference_as_percent_of_the_mean_size": 4.6, "mean_absolute_difference_in_changes_between_members_as_percent_of_their_mean_size": 7.1}, "HSE06 against r²SCAN": {"on_each_member's_sign": {"agree": 2, "disagree": 0}, "on_each_pair's_order": {"agree": 1, "disagree": 0}, "mean_difference": -0.0555, "mean_absolute_difference_as_percent_of_the_mean_size": 68.9, "mean_absolute_difference_in_changes_between_members_as_percent_of_their_mean_size": 6.7}}}, {"quantity": "the Fermi level's depth into the valence band, in eV", "methods_and_checks": ["Plane-wave PAW calculations in VASP 6.6.1 (our patched build) of ordered supercells with the undoped lattice, on r²SCAN's structures (with rVV10 in a layered host), with no spin–orbit coupling. Our own script unfolds their bands onto the host's. The rise of the absorption edge, or of the Fermi level over the valence edge, missed our check: for 10 donors in oxides and GaN, HSE06's was always above the measured one, by a median of 0.24 eV, or 82%, and the meta-GGAs' by 0.23 to 0.29 eV. It had the right order in 39 of the 41 pairs of one lab's samples that differ by over 0.05 eV. Between two shapes of cell, for 120 donors and acceptors in r²SCAN, the dopant's effect on the Fermi level differed by a median of 0.006 eV (2% of its depth), and for one in ten by over 0.04 eV (9%). Its effect on the mass differed by under 4% of the mass for nine in ten. "], "members": [{"member": "N", "note": "In r²SCAN, TASK and LAK it mixes so much with the band that its mass is rough.", "r²SCAN": 0.261, "TASK": 0.273, "LAK": 0.276}, {"member": "P", "HSE06": 0.352, "r²SCAN": 0.319, "TASK": 0.331, "LAK": 0.333}, {"member": "As", "HSE06": 0.364, "r²SCAN": 0.33, "TASK": 0.343, "LAK": 0.341}], "agreement": {"margin": 0.03, "all methods": {"on_each_member's_sign": {"agree": 3, "disagree": 0}, "on_each_pair's_order": {"agree": 2, "disagree": 0, "too_close_to_tell": 1}}, "TASK against r²SCAN": {"on_each_member's_sign": {"agree": 3, "disagree": 0}, "on_each_pair's_order": {"agree": 2, "disagree": 0, "too_close_to_tell": 1}, "mean_difference": 0.0123, "mean_absolute_difference_as_percent_of_the_mean_size": 4.1, "mean_absolute_difference_in_changes_between_members_as_percent_of_their_mean_size": 1.4}, "LAK against r²SCAN": {"on_each_member's_sign": {"agree": 3, "disagree": 0}, "on_each_pair's_order": {"agree": 2, "disagree": 0, "too_close_to_tell": 1}, "mean_difference": 0.0133, "mean_absolute_difference_as_percent_of_the_mean_size": 4.4, "mean_absolute_difference_in_changes_between_members_as_percent_of_their_mean_size": 5.8}, "HSE06 against r²SCAN": {"on_each_member's_sign": {"agree": 2, "disagree": 0}, "on_each_pair's_order": {"agree": 0, "disagree": 0, "too_close_to_tell": 1}, "mean_difference": 0.0335, "mean_absolute_difference_as_percent_of_the_mean_size": 10.3, "mean_absolute_difference_in_changes_between_members_as_percent_of_their_mean_size": null}}}, {"quantity": "the holes' optical mass, in free electron masses", "methods_and_checks": ["Plane-wave PAW calculations in VASP 6.6.1 (our patched build) of ordered supercells with the undoped lattice, on r²SCAN's structures (with rVV10 in a layered host), with no spin–orbit coupling. Our own script unfolds their bands onto the host's. The masses missed our check against measured plasma energies: for 10 pairs of host and dopant, HSE06's median error was 32%, and the meta-GGAs' 19 to 34%. In HSE06, Mo in In₂O₃ got no mass, and counts as a miss. P in Ge was within 1%, Sn in In₂O₃ about 10% too light, C in GaAs 45% too heavy, and Nb in SrTiO₃ 65% too light. Two labs' masses for Al in ZnO themselves differ by a factor of 1.8. Between two shapes of cell, for 120 donors and acceptors in r²SCAN, the dopant's effect on the Fermi level differed by a median of 0.006 eV (2% of its depth), and for one in ten by over 0.04 eV (9%). Its effect on the mass differed by under 4% of the mass for nine in ten."], "members": [{"member": "N", "note": "In r²SCAN, TASK and LAK it mixes so much with the band that its mass is rough.", "r²SCAN": 0.893, "TASK": 0.837, "LAK": 0.849}, {"member": "P", "HSE06": 0.703, "r²SCAN": 0.785, "TASK": 0.753, "LAK": 0.753}, {"member": "As", "HSE06": 0.697, "r²SCAN": 0.775, "TASK": 0.741, "LAK": 0.748}], "agreement": {"margin": 0.07, "all methods": {"on_each_member's_sign": {"agree": 3, "disagree": 0}, "on_each_pair's_order": {"agree": 2, "disagree": 0, "too_close_to_tell": 1}}, "TASK against r²SCAN": {"on_each_member's_sign": {"agree": 3, "disagree": 0}, "on_each_pair's_order": {"agree": 2, "disagree": 0, "too_close_to_tell": 1}, "mean_difference": -0.0407, "mean_absolute_difference_as_percent_of_the_mean_size": 5.0, "mean_absolute_difference_in_changes_between_members_as_percent_of_their_mean_size": 20.3}, "LAK against r²SCAN": {"on_each_member's_sign": {"agree": 3, "disagree": 0}, "on_each_pair's_order": {"agree": 2, "disagree": 0, "too_close_to_tell": 1}, "mean_difference": -0.0343, "mean_absolute_difference_as_percent_of_the_mean_size": 4.2, "mean_absolute_difference_in_changes_between_members_as_percent_of_their_mean_size": 14.4}, "HSE06 against r²SCAN": {"on_each_member's_sign": {"agree": 2, "disagree": 0}, "on_each_pair's_order": {"agree": 0, "disagree": 0, "too_close_to_tell": 1}, "mean_difference": -0.08, "mean_absolute_difference_as_percent_of_the_mean_size": 10.3, "mean_absolute_difference_in_changes_between_members_as_percent_of_their_mean_size": null}}}, {"quantity": "the holes' optical mass over that of the undoped host's rigid bands with as many, less one, in %", "methods_and_checks": ["Plane-wave PAW calculations in VASP 6.6.1 (our patched build) of ordered supercells with the undoped lattice, on r²SCAN's structures (with rVV10 in a layered host), with no spin–orbit coupling. Our own script unfolds their bands onto the host's. Between two shapes of cell, for 120 donors and acceptors in r²SCAN, the dopant's effect on the Fermi level differed by a median of 0.006 eV (2% of its depth), and for one in ten by over 0.04 eV (9%). Its effect on the mass differed by under 4% of the mass for nine in ten."], "members": [{"member": "N", "note": "In r²SCAN, TASK and LAK it mixes so much with the band that its mass is rough.", "r²SCAN": 21.0, "TASK": 17.0, "LAK": 18.0}, {"member": "P", "HSE06": 2.0, "r²SCAN": 6.0, "TASK": 5.0, "LAK": 5.0}, {"member": "As", "HSE06": 1.0, "r²SCAN": 5.0, "TASK": 3.0, "LAK": 4.0}], "agreement": {"margin": 8.0, "all methods": {"on_each_member's_sign": {"agree": 1, "disagree": 0, "too_close_to_tell": 2}, "on_each_pair's_order": {"agree": 2, "disagree": 0, "too_close_to_tell": 1}}, "TASK against r²SCAN": {"on_each_member's_sign": {"agree": 1, "disagree": 0, "too_close_to_tell": 2}, "on_each_pair's_order": {"agree": 2, "disagree": 0, "too_close_to_tell": 1}, "mean_difference": -2.33, "mean_absolute_difference_as_percent_of_the_mean_size": 21.9, "mean_absolute_difference_in_changes_between_members_as_percent_of_their_mean_size": 18.8}, "LAK against r²SCAN": {"on_each_member's_sign": {"agree": 1, "disagree": 0, "too_close_to_tell": 2}, "on_each_pair's_order": {"agree": 2, "disagree": 0, "too_close_to_tell": 1}, "mean_difference": -1.67, "mean_absolute_difference_as_percent_of_the_mean_size": 15.6, "mean_absolute_difference_in_changes_between_members_as_percent_of_their_mean_size": 12.5}, "HSE06 against r²SCAN": {"on_each_member's_sign": {"agree": 0, "disagree": 0, "too_close_to_tell": 2}, "on_each_pair's_order": {"agree": 0, "disagree": 0, "too_close_to_tell": 1}, "mean_difference": -4.0, "mean_absolute_difference_as_percent_of_the_mean_size": null, "mean_absolute_difference_in_changes_between_members_as_percent_of_their_mean_size": null}}}, {"quantity": "the lattice's mean linear strain over the dopants' density, in Å³", "methods_and_checks": [{"for": ["N", "P", "Cl", "As"], "about": "r²SCAN+rVV10 in VASP 6.6.1 (our patched build): the stress of an ordered supercell, relaxed at the undoped lattice, over the host's stiffness. Against measured lattices, for 17 dopants in Si, Ge, diamond, GaAs, GaSb and two oxides, the median error in the strain over the dopants' density was 0.25 Å³, or 9%, with every sign right, which passed our check. In those oxides, Nb's in SrTiO₃ was 1% too large, and Sn's in In₂O₃ 37% too small. It has no layered host."}, {"for": ["Br"], "about": "r²SCAN+rVV10 in VASP 6.6.1 (our patched build): the stress of an ordered supercell, relaxed at the undoped lattice, over the host's stiffness. Against measured lattices, for 17 dopants in Si, Ge, diamond, GaAs, GaSb and two oxides, the median error in the strain over the dopants' density was 0.25 Å³, or 9%, with every sign right, which passed our check. In those oxides, Nb's in SrTiO₃ was 1% too large, and Sn's in In₂O₃ 37% too small. It has no layered host. "}], "members": [{"member": "N", "note": "In r²SCAN, TASK and LAK it mixes so much with the band that its mass is rough.", "r²SCAN+rVV10": -3.12}, {"member": "P", "r²SCAN+rVV10": -2.25}, {"member": "Cl", "note": "It lowers its site's symmetry to the point group m. Another site or form lies close, and the other methods might prefer it. In r²SCAN, TASK and LAK it has a moment. In r²SCAN, TASK and LAK other states lie between the host's edges, so the cell's own gap is narrower.", "r²SCAN+rVV10": 0.91}, {"member": "As", "r²SCAN+rVV10": -1.13}, {"member": "Br", "note": "In TASK and LAK it has a moment. In TASK and LAK its carriers are neither clearly free nor clearly bound. In TASK and LAK a band edge isn't well defined.", "r²SCAN+rVV10": 1.01}]}, {"quantity": "the strain across c over the dopants' density, in Å³", "methods_and_checks": [{"for": ["N", "P", "Cl", "As"], "about": "r²SCAN+rVV10 in VASP 6.6.1 (our patched build): the stress of an ordered supercell, relaxed at the undoped lattice, over the host's stiffness. Against measured lattices, for 17 dopants in Si, Ge, diamond, GaAs, GaSb and two oxides, the median error in the strain over the dopants' density was 0.25 Å³, or 9%, with every sign right, which passed our check. In those oxides, Nb's in SrTiO₃ was 1% too large, and Sn's in In₂O₃ 37% too small. It has no layered host."}, {"for": ["Br"], "about": "r²SCAN+rVV10 in VASP 6.6.1 (our patched build): the stress of an ordered supercell, relaxed at the undoped lattice, over the host's stiffness. Against measured lattices, for 17 dopants in Si, Ge, diamond, GaAs, GaSb and two oxides, the median error in the strain over the dopants' density was 0.25 Å³, or 9%, with every sign right, which passed our check. In those oxides, Nb's in SrTiO₃ was 1% too large, and Sn's in In₂O₃ 37% too small. It has no layered host. "}], "members": [{"member": "N", "note": "In r²SCAN, TASK and LAK it mixes so much with the band that its mass is rough.", "r²SCAN+rVV10": -1.12}, {"member": "P", "r²SCAN+rVV10": 2.44}, {"member": "Cl", "note": "It lowers its site's symmetry to the point group m. Another site or form lies close, and the other methods might prefer it. In r²SCAN, TASK and LAK it has a moment. In r²SCAN, TASK and LAK other states lie between the host's edges, so the cell's own gap is narrower.", "r²SCAN+rVV10": 0.39}, {"member": "As", "r²SCAN+rVV10": 3.13}, {"member": "Br", "note": "In TASK and LAK it has a moment. In TASK and LAK its carriers are neither clearly free nor clearly bound. In TASK and LAK a band edge isn't well defined.", "r²SCAN+rVV10": 0.29}]}, {"quantity": "the strain along c over the dopants' density, in Å³", "methods_and_checks": [{"for": ["N", "P", "Cl", "As"], "about": "r²SCAN+rVV10 in VASP 6.6.1 (our patched build): the stress of an ordered supercell, relaxed at the undoped lattice, over the host's stiffness. Against measured lattices, for 17 dopants in Si, Ge, diamond, GaAs, GaSb and two oxides, the median error in the strain over the dopants' density was 0.25 Å³, or 9%, with every sign right, which passed our check. In those oxides, Nb's in SrTiO₃ was 1% too large, and Sn's in In₂O₃ 37% too small. It has no layered host."}, {"for": ["Br"], "about": "r²SCAN+rVV10 in VASP 6.6.1 (our patched build): the stress of an ordered supercell, relaxed at the undoped lattice, over the host's stiffness. Against measured lattices, for 17 dopants in Si, Ge, diamond, GaAs, GaSb and two oxides, the median error in the strain over the dopants' density was 0.25 Å³, or 9%, with every sign right, which passed our check. In those oxides, Nb's in SrTiO₃ was 1% too large, and Sn's in In₂O₃ 37% too small. It has no layered host. "}], "members": [{"member": "N", "note": "In r²SCAN, TASK and LAK it mixes so much with the band that its mass is rough.", "r²SCAN+rVV10": -7.12}, {"member": "P", "r²SCAN+rVV10": -11.63}, {"member": "Cl", "note": "It lowers its site's symmetry to the point group m. Another site or form lies close, and the other methods might prefer it. In r²SCAN, TASK and LAK it has a moment. In r²SCAN, TASK and LAK other states lie between the host's edges, so the cell's own gap is narrower.", "r²SCAN+rVV10": 1.94}, {"member": "As", "r²SCAN+rVV10": -9.65}, {"member": "Br", "note": "In TASK and LAK it has a moment. In TASK and LAK its carriers are neither clearly free nor clearly bound. In TASK and LAK a band edge isn't well defined.", "r²SCAN+rVV10": 2.45}]}, {"quantity": "the scattering potential for holes, in eV Å³", "methods_and_checks": ["Plane-wave PAW calculations in VASP 6.6.1 (our patched build) of ordered supercells with the undoped lattice, on r²SCAN's structures (with rVV10 in a layered host), with no spin–orbit coupling. Our own script unfolds their bands onto the host's. The array folds host states near the valence edge onto each other, and the dopant's self-consistent potential mixes them. The scattering potential is the root-mean-square matrix element between those that first become nearly level, about 0.52 eV from the edge and 0.57 Å⁻¹ apart, times the cell's volume. Where a second band is nearly level at the same wavevector, the mean includes the element with it too, which may be zero by symmetry. In the Born approximation the rate of scattering between them goes as its square. It isn't a mobility, and says nothing of scattering between other states. It's left out where the dopant mixes them strongly with further levels. It hasn't been checked against measurements."], "members": [{"member": "P", "HSE06": 130.0, "r²SCAN": 110.0, "TASK": 120.0, "LAK": 110.0}, {"member": "As", "HSE06": 80.0, "r²SCAN": 60.0, "TASK": 62.0, "LAK": 60.0}], "agreement": {"margin": 10.0, "all methods": {"on_each_member's_sign": {"agree": 2, "disagree": 0}, "on_each_pair's_order": {"agree": 1, "disagree": 0}}, "r²SCAN against HSE06": {"on_each_member's_sign": {"agree": 2, "disagree": 0}, "on_each_pair's_order": {"agree": 1, "disagree": 0}, "mean_difference": -20.0, "mean_absolute_difference_as_percent_of_the_mean_size": 19.0, "mean_absolute_difference_in_changes_between_members_as_percent_of_their_mean_size": 0.0}, "TASK against HSE06": {"on_each_member's_sign": {"agree": 2, "disagree": 0}, "on_each_pair's_order": {"agree": 1, "disagree": 0}, "mean_difference": -14.0, "mean_absolute_difference_as_percent_of_the_mean_size": 13.3, "mean_absolute_difference_in_changes_between_members_as_percent_of_their_mean_size": 16.0}, "LAK against HSE06": {"on_each_member's_sign": {"agree": 2, "disagree": 0}, "on_each_pair's_order": {"agree": 1, "disagree": 0}, "mean_difference": -20.0, "mean_absolute_difference_as_percent_of_the_mean_size": 19.0, "mean_absolute_difference_in_changes_between_members_as_percent_of_their_mean_size": 0.0}}}, {"quantity": "the scattering potential for electrons, in eV Å³", "methods_and_checks": ["Plane-wave PAW calculations in VASP 6.6.1 (our patched build) of ordered supercells with the undoped lattice, on r²SCAN's structures (with rVV10 in a layered host), with no spin–orbit coupling. Our own script unfolds their bands onto the host's. The array folds host states near the conduction edge onto each other, and the dopant's self-consistent potential mixes them. The scattering potential is the root-mean-square matrix element between those that first become nearly level, about 0.01 eV from the edge and 1.14 Å⁻¹ apart, times the cell's volume. Where a second band is nearly level at the same wavevector, the mean includes the element with it too, which may be zero by symmetry. In the Born approximation the rate of scattering between them goes as its square. It isn't a mobility, and says nothing of scattering between other states. It's left out where the dopant mixes them strongly with further levels. It hasn't been checked against measurements."], "members": [{"member": "Cl", "note": "It lowers its site's symmetry to the point group m. Another site or form lies close, and the other methods might prefer it. In r²SCAN, TASK and LAK it has a moment. In r²SCAN, TASK and LAK other states lie between the host's edges, so the cell's own gap is narrower.", "LAK": 57.0}, {"member": "Br", "note": "In TASK and LAK it has a moment. In TASK and LAK its carriers are neither clearly free nor clearly bound. In TASK and LAK a band edge isn't well defined.", "r²SCAN": 56.0}]}]}